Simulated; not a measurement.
{"material": "amorphous As₂₈Ge₂₅Se₄₇", "family": "selector and phase-change alloys", "design": {"base": "Se", "second": "Ge", "second_percent": 25, "third": "As", "third_percent": 28, "fourth": null, "fourth_percent": 0}, "nominal_atomic_percent": {"As": 28.0, "Ge": 25.0, "Se": 47.0}, "method": "One cell of this glass, which learned potentials quenched from the melt and DFT then relaxed. One cell's values scatter about the glass's. The melts were cooled under a load, which was chosen to bring six trial glasses near their measured densities. So fast a quench leaves more disorder than a real glass has, and the composition may really crystallise or unmix. VASP then calculated the cells in r²SCAN+rVV10 at one k-point, without spin. A cell counts as relaxed if no force is over 0.15 eV/Å. A learned potential proposes how the ions follow a strain or a field, and directions in which it slides are pinned. That can leave one cell's modulus a fifth too high. The moduli are Voigt's averages, an upper bound. Neighbours are counted within 0.4 Å of the sum of their covalent radii but not across four-membered rings, and their means are over the atoms. The mean bond length averages each kind of bond's median. The formation energy is from the elements' crystals and molecules, whose runs had their own cutoff and k-meshes, with no correction. The electrons' responses are plain r²SCAN's. The spectrum is of independent electrons on a finer mesh, with the empty bands raised by HSE06's shift. Tauc's line is fitted where α is 100,000 to 400,000 per cm. The index is at 1550 nm, from that spectrum alone. The index leaves out the defects' absorption, below the Tauc gap or under 0.25 eV in r²SCAN. A nearly gapless cell's index can be a fifth from the others'.", "check_against_measurements": {"summary": "Against measurements on chalcogenide films and glasses, this method's mean error, and its root-mean-square error in a change, were: density 3% low and 4% (32 cases, and 1 with no value); Young's modulus 14% low and 20% (32 cases); index 7% high and 11% (18 cases); dielectric constant κ 4% high and 24% (8 cases, and 2 with no value); Tauc gap 22% low and 29% (27 cases). Over amorphous materials of all sorts, they were 1% high and 2% for 50 bond lengths, and 1% high and 13% for 53 coordination numbers. Between like materials the Tauc gap did no better than predicting no change. There were too few cases to judge dielectric constant κ. No formation energy or thermal conductivity was compared.", "properties": {"density": {"bar": "met", "least_change_taken_as_resolved": "10%"}, "Young's modulus": {"bar": "missed, with an error in a change of 20%, against a bar of 13% and 44% for predicting no change", "least_change_taken_as_resolved": "22%"}, "refractive index": {"bar": "missed, with an error in a change of 11%, against a bar of 3.5% and 22% for predicting no change", "least_change_taken_as_resolved": "13%"}, "mean bond length": {"bar": "missed, with an error in a change of 2.7% among films, against a bar of 2% and 22% for predicting no change", "least_change_taken_as_resolved": "4%"}, "mean coordination number": {"bar": "missed, with an error in a change of 13% (15% among films), against a bar of 10% and 69% for predicting no change", "least_change_taken_as_resolved": "17%"}}, "failed": {"Tauc gap, between like materials": "an error in a change of 29%, against a bar of 9% and 24% for predicting no change"}}, "atoms_in_the_cell": {"As": 28, "Ge": 25, "Se": 47}, "density_g_per_cm3": 4.514, "youngs_modulus_gpa": 21.982, "mean_coordination": 2.76, "mean_bond_length_angstrom": 2.429, "formation_energy_ev_per_atom": -0.083, "refractive_index": 2.991, "tauc_gap_ev": 1.256, "bulk_modulus_gpa": 16.934, "shear_modulus_gpa": 8.562, "hse06_gap_between_levels_at_gamma_ev": 0.308, "failures": ["It gave no response to a field. Its gap in r²SCAN is under 0.25 eV, which is too narrow for a finite field."], "structure_from_the_learned_potential": {"cubic_cell_side_angstrom": 14.131, "positions_angstrom": {"As": [[0.34, 2.698, 7.083], [10.778, 13.789, 5.409], [4.191, 7.575, 6.345], [9.666, 7.293, 8.867], [1.082, 2.019, 13.375], [12.729, 12.263, 2.01], [12.004, 1.47, 8.952], [12.06, 5.778, 10.816], [10.331, 4.22, 11.704], [8.794, 7.573, 11.195], [9.275, 10.486, 6.656], [2.797, 9.499, 10.057], [3.513, 5.792, 10.025], [3.72, 13.241, 10.144], [7.99, 8.666, 7.65], [4.686, 7.209, 11.69], [6.557, 6.96, 0.464], [12.701, 1.64, 13.518], [10.599, 13.718, 7.964], [3.664, 1.538, 1.905], [6.495, 8.269, 10.372], [13.872, 2.373, 4.666], [8.82, 4.134, 9.765], [8.242, 2.33, 3.416], [7.295, 8.569, 3.575], [1.106, 12.068, 1.597], [1.894, 7.737, 5.374], [5.958, 5.421, 12.749]], "Ge": [[0.696, 11.638, 11.343], [3.185, 5.778, 1.049], [11.865, 10.022, 13.285], [6.743, 1.61, 6.753], [3.642, 11.287, 8.626], [1.763, 5.293, 4.85], [0.263, 4.349, 13.563], [11.408, 1.968, 4.888], [6.76, 13.799, 1.128], [4.64, 9.981, 6.064], [6.193, 10.72, 13.5], [4.544, 2.564, 9.442], [8.067, 7.25, 5.619], [8.032, 1.869, 10.404], [5.56, 6.313, 3.758], [9.739, 9.722, 11.924], [13.114, 9.858, 2.411], [2.94, 7.639, 8.474], [11.37, 2.022, 11.372], [10.66, 3.396, 8.32], [8.509, 0.008, 4.304], [10.842, 10.647, 8.528], [10.605, 9.12, 5.059], [3.805, 13.039, 4.047], [1.652, 0.337, 9.524]], "Se": [[11.912, 8.426, 0.93], [5.219, 4.747, 8.712], [1.325, 9.678, 2.176], [8.505, 9.948, 13.903], [9.405, 9.612, 3.067], [13.895, 13.781, 10.918], [8.378, 12.66, 2.415], [10.551, 2.294, 2.682], [7.025, 5.291, 2.082], [2.249, 2.58, 10.162], [5.74, 10.421, 4.016], [0.093, 9.994, 12.918], [4.511, 1.033, 7.68], [5.836, 1.975, 11.365], [6.707, 13.54, 5.641], [4.326, 13.307, 1.48], [4.075, 4.219, 13.628], [9.715, 11.58, 10.434], [0.699, 10.438, 9.301], [1.017, 0.382, 7.211], [12.296, 5.138, 8.508], [6.147, 10.503, 11.041], [0.07, 4.78, 11.237], [3.505, 4.637, 3.206], [13.692, 4.711, 4.158], [2.425, 3.862, 6.602], [5.857, 11.005, 7.829], [9.416, 0.799, 12.034], [2.88, 12.182, 12.113], [6.787, 13.124, 13.034], [0.781, 7.368, 7.458], [7.03, 2.009, 1.365], [12.535, 12.094, 7.789], [1.294, 12.978, 3.777], [9.997, 3.504, 6.058], [10.366, 6.786, 5.326], [11.516, 12.238, 14.112], [12.922, 9.45, 4.748], [4.379, 7.81, 1.108], [1.213, 1.342, 1.541], [3.713, 1.411, 4.261], [12.257, 3.829, 0.303], [6.886, 5.238, 5.611], [2.611, 11.207, 6.452], [0.939, 6.303, 0.665], [11.726, 8.52, 8.967], [7.924, 0.379, 8.596]]}}, "structure_relaxed_by_dft": {"cubic_cell_side_angstrom": 14.103, "positions_angstrom": {"As": [[0.352, 2.737, 7.107], [10.818, 13.796, 5.326], [4.179, 7.55, 6.238], [9.63, 7.311, 8.869], [1.044, 1.965, 13.365], [12.732, 12.145, 2.019], [11.962, 1.485, 8.954], [12.005, 5.768, 10.833], [10.266, 4.229, 11.758], [8.799, 7.585, 11.212], [9.302, 10.578, 6.663], [2.76, 9.425, 10.019], [3.532, 5.784, 9.969], [3.777, 13.224, 10.161], [7.952, 8.782, 7.649], [4.677, 7.216, 11.65], [6.611, 6.974, 0.329], [12.634, 1.6, 13.6], [10.619, 13.705, 7.897], [3.625, 1.462, 1.908], [6.523, 8.208, 10.312], [13.805, 2.4, 4.696], [8.748, 4.099, 9.848], [8.126, 2.358, 3.464], [7.266, 8.619, 3.455], [1.121, 11.966, 1.573], [1.867, 7.71, 5.267], [5.972, 5.376, 12.625]], "Ge": [[0.745, 11.592, 11.305], [3.22, 5.78, 0.946], [11.893, 9.932, 13.235], [6.775, 1.642, 6.9], [3.734, 11.227, 8.687], [1.788, 5.267, 4.748], [0.262, 4.32, 13.514], [11.34, 2.046, 4.869], [6.76, 13.765, 1.139], [4.637, 9.964, 5.964], [6.164, 10.672, 13.397], [4.514, 2.533, 9.435], [7.927, 7.323, 5.575], [7.952, 1.849, 10.525], [5.544, 6.323, 3.667], [9.726, 9.745, 11.931], [13.094, 9.721, 2.422], [2.938, 7.595, 8.392], [11.319, 1.999, 11.429], [10.538, 3.347, 8.354], [8.518, 0.023, 4.286], [10.845, 10.686, 8.558], [10.589, 9.11, 5.124], [3.773, 13.006, 4.069], [1.664, 0.314, 9.54]], "Se": [[11.893, 8.323, 0.907], [5.243, 4.692, 8.696], [1.342, 9.572, 2.159], [8.497, 10.025, 13.916], [9.44, 9.565, 3.098], [13.893, 13.745, 10.956], [8.439, 12.672, 2.371], [10.431, 2.47, 2.693], [7.129, 5.381, 2.028], [2.223, 2.587, 10.138], [5.668, 10.502, 3.903], [0.136, 9.856, 12.791], [4.493, 1.007, 7.66], [5.715, 1.931, 11.413], [6.7, 13.605, 5.656], [4.355, 13.153, 1.54], [4.103, 4.182, 13.532], [9.804, 11.659, 10.479], [0.731, 10.486, 9.192], [0.976, 0.391, 7.217], [12.091, 5.18, 8.492], [6.176, 10.468, 10.885], [14.069, 4.586, 11.151], [3.548, 4.608, 3.105], [13.658, 4.738, 4.136], [2.46, 3.859, 6.527], [5.95, 10.938, 7.731], [9.345, 0.847, 12.188], [2.918, 12.118, 12.123], [6.632, 13.103, 12.995], [0.778, 7.308, 7.371], [6.957, 2.017, 1.392], [12.546, 12.124, 7.771], [1.289, 12.806, 3.8], [9.86, 3.483, 6.082], [10.233, 6.8, 5.459], [11.595, 12.177, 14.045], [12.93, 9.265, 4.766], [4.438, 7.815, 1.001], [1.193, 1.352, 1.601], [3.714, 1.385, 4.283], [12.254, 3.838, 0.368], [6.807, 5.265, 5.573], [2.728, 11.344, 6.482], [0.966, 6.323, 0.554], [11.686, 8.549, 9.027], [7.887, 0.345, 8.738]]}}, "run_times": ["melt and quench on a learned NEP in LAMMPS, and an anneal on PET-MAD-S 1.6, 6 runs (100 atoms): 1,030 to 1,345 s each on 4 vCPUs (AMD EPYC).", "r²SCAN+rVV10 relaxation in VASP, 6 runs (100 atoms): 413 to 2,375 s each on 16 vCPUs (AMD EPYC, Intel Xeon).", "r²SCAN response to a field in VASP, with no result: 105 s on 16 vCPUs (AMD EPYC).", "r²SCAN+rVV10 elastic constants in VASP, 6 runs (100 atoms): 961 to 1,652 s each on 16 vCPUs (AMD EPYC, Intel Xeon).", "HSE06 levels in VASP, 4 runs (100 atoms): 191 to 255 s each on 16 vCPUs (AMD EPYC, Intel Xeon).", "r²SCAN optical spectrum in VASP, 4 runs (100 atoms): 393 to 1,103 s each on 16 vCPUs (AMD EPYC).", "r²SCAN response to a field in VASP, 3 runs (100 atoms): 1,775 to 3,276 s each on 16 vCPUs (AMD EPYC).", "r²SCAN+rVV10 force constants in VASP, 3 runs (100 atoms): 617 to 735 s each on 16 vCPUs (AMD EPYC, Intel Xeon)."]}